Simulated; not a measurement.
{"formula": "Pd16S7", "space_group": "I-43m", "property": "electron–phonon coupling and superconductivity", "method": {"name": "Harmonic phonons and their coupling to the electrons by linear response in r²SCAN, without spin–orbit coupling, and then the isotropic Eliashberg equations, with an assumed μ* of 0.13, the conventional value (arXiv:cond-mat/9604124), which we take at the phonons' root mean square energy", "program": "dft", "known_error": "In our tests on 39 superconductors it gave 0.3 to 5.5 times the measured transition temperature, and typically 1.3 times, on 20 its λ was typically 1.5 times the value inferred from experiment, and a few metals that hardly superconduct, or don't, got transitions of up to 12 K."}, "notes": ["The mesh of phonons stands for a supercell 16 Å wide. The electrons' smearing of 0.4 eV, with which the phonons were calculated, can hide a weak charge-density wave. For the sums over the Fermi surface, the phonons and their coupling were interpolated onto a much denser mesh.", "Our own script gets the gap at 0 K, which is Δ and not 2Δ, from the isotropic transition by Mitrović's fit, the coherence length from that gap, and the penetration depth from λ and the plasma energy, as means over directions for a crystal without defects."], "values": {"electron_phonon_coupling_lambda": 0.58, "lambda_by_the_element_that_moves": {"Pd": 0.47, "S": 0.11}, "three_lowest_branches_share_of_lambda_percent": 13, "most_strongly_coupled_share_of_the_zone_that_gives_half_of_lambda_percent": 47, "superconducting_temperature_K": 1.7, "superconducting_temperature_at_other_mu_star_K": {"0.10": 2.6, "0.16": 1.1}, "superconducting_temperature_anisotropic_K": 1.8, "superconducting_temperature_by_mcmillans_formula_K": 2.0, "superconducting_temperature_by_allen_and_dynes_formula_K": 2.1, "superconducting_gap_meV": 0.27, "gap_spread_percent": 28, "london_penetration_depth_nm": 130, "coherence_length_nm": 90, "sommerfeld_coefficient_with_phonon_enhancement_mJ_per_K2_per_mol_of_formula_units": 57, "states_of_both_spins_at_fermi_level_per_eV_per_atom": 0.66, "plasma_energy_eV": 1.9, "root_mean_square_fermi_speed_1e6_m_per_s": 0.18, "coupling_weighted_logarithmic_mean_phonon_energy_meV": 12, "coupling_weighted_root_mean_square_phonon_energy_meV": 18, "lambda_times_mean_square_phonon_energy_meV2": 180, "phonon_energy_below_which_half_of_lambda_lies_meV": 10, "highest_phonon_energy_meV": 48}, "measured": ["Measured: superconducting temperature 1.63 K (cubic, nominal Pd2.2S)."], "structure": {"cell": {"a": 8.986}, "sites": [["Pd", "8c", 0.1159, 0.1159, 0.1159], ["Pd", "24g", 0.1692, 0.1692, 0.4175], ["S", "6b", 0, 0.5, 0.5], ["S", "8c", 0.3438, 0.3438, 0.3438]], "relaxed_in": "r²SCAN", "starting_structure": "a measured one from the Crystallography Open Database"}, "ground_state": {"method": "r²SCAN", "program": "dft", "energy_above_hull_meV_per_atom": 0, "magnetic_order": "none"}, "notes_on_the_results": {"notes": ["The anisotropic transition temperature is from equations that let the gap vary over the Fermi surface, and follow the density of states away from the Fermi level. At a quarter of that temperature, the middle 90% of the states at the Fermi level have gaps of 0.22 to 0.29 meV, a spread of 28% of their mean.", "With an eighth of the points on the mesh for the Fermi surface, λ comes out within 1%, and the transition within 0.1 K. The full mesh's density of states is within 3% of the converged one. The phonons' own mesh wasn't refined."]}, "run_times": {"this_property": ["r²SCAN single point (23 atoms, 3×3×3 k-mesh): 10 s on 4 vCPUs (AMD EPYC).", "r²SCAN single point (23 atoms, 7×7×7 k-mesh): 22 s on 16 vCPUs (AMD EPYC).", "r²SCAN relaxation (23 atoms, 5×5×5 k-mesh, 2 steps): 10 s on 16 vCPUs (AMD EPYC).", "r²SCAN DFPT electron–phonon coupling with its ground state, Boltzmann resistivity and Eliashberg equations (23 atoms, 4×4×4 k-mesh, 2×2×2 q-mesh, 12×12×12 fine k- and q-mesh): 10 h on 60 vCPUs (Intel Xeon).", "Together these used 628 vCPU-hours."]}}